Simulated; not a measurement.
{"formula": "BaU2N4", "space_group": "Fd-3m", "property": "orbital make-up of the electronic states", "method": {"name": "r²SCAN, with Löwdin's projections of the states", "program": "our DFT code", "known_error": "In our tests on 61 crystals, our DFT code and VASP agreed within 0.05 eV on a centre and 1 point on a share nine times in ten, but another choice of orbitals often changes a share by 10 to 60% of itself, and typically moves a centre by 0.1 eV, or by 0.3 for an early metal's d and 0.7 for a metal's p."}, "notes": ["Our DFT code projects the states on free atoms' orbitals, made orthogonal by Löwdin's method, and our own script averages over energy, so counts and shares are approximate.", "A shell's centre is the mean energy of the middle 80% of its filled states, over all its element's atoms, and its marks are the means around their 10% and 90% points. Its count includes its share of the bonds, so a formally empty shell has one too.", "What a shell has below the lowest energy that is counted, as in the 2s bands of N, O and F, is left out, so its count can be short.", "Energies are from the valence-band top, and states are counted down to −12 eV, or −17 for Ba 5p. A shell may have gaps between its marks, so its centre is a mean and needn't be a level. Weight in a distant band can pull a mark far out, and the centre too.", "In reality the 5f states of U are much changed by spin–orbit coupling and by correlation, which are left out, so their figures are only a rough guide.", "The shares of the highest filled and the lowest empty state are means over any states that are degenerate with them. Those within 0.3 eV can differ, since a flatter band nearby can outweigh that state.", "The rest of the states lies in shells that aren't named, such as most elements' outer s, or in no orbital, as between the atoms. Most metals' empty p shells aren't projected on, so their neighbours' counts and shares take in part of that weight.", "The empty d shell of Ba is projected on for the shares, and not for the counts.", "The d shells of Ba and U are wide enough to take in part of the neighbours' states, so their weight in the filled states can be too high.", "These states are calculated without spin–orbit coupling, which would split Ba 5p.", "The remaining notes are on the crystal's structure and ground state.", "A partly filled 5f shell has several states in r²SCAN, and a calculation can end in one that is up to 0.1 eV per atom above the lowest, with another gap and another ranking of the magnetic orders. In our tests against measurement, r²SCAN bound U₂N₃ too strongly, by 0.12 to 0.15 eV per atom, though it had UN's formation energy right.", "The ground state's moments on uranium are the spins alone, without the orbital moments that spin–orbit coupling brings. The real moments on uranium, and their order, may be quite different, or they may vanish.", "r²SCAN puts the filled 5f levels of uranium too high and the empty ones too low, so the real gap may be much wider than r²SCAN's.", "With spin–orbit coupling a gap in r²SCAN is usually too narrow, so it needn't be nearer the real one than the gap without.", "r²SCAN can choose the wrong magnetic order, or give one to a crystal that really has none."], "values": {"filled_shells": {"Ba 5p": {"electrons_per_atom": 5.9, "centre_eV": -12.8, "lower_mark_eV": -14.1, "upper_mark_eV": -11.0}, "U 6d": {"electrons_per_atom": 1.8, "centre_eV": -3.5, "lower_mark_eV": -5.3, "upper_mark_eV": -2.1}, "U 5f": {"electrons_per_atom": 2.7, "centre_eV": -1.51, "lower_mark_eV": -3.3, "upper_mark_eV": -0.1}, "N 2p": {"electrons_per_atom": 3.8, "centre_eV": -2.83, "lower_mark_eV": -4.3, "upper_mark_eV": -1.8}}, "shares_within_0.3_eV_of_the_valence_band_top_percent": {"U 5f": 95, "U 6d": 2, "N 2p": 1, "Ba 5d": 1, "the rest": 1}, "shares_within_0.3_eV_of_the_conduction_band_bottom_percent": {"U 5f": 79, "U 6d": 9, "Ba 5d": 9, "N 2p": 1, "the rest": 2}, "shares_of_the_highest_filled_state_percent": {"U 5f": 98, "N 2p": 1, "the rest": 1}, "shares_of_the_lowest_empty_state_percent": {"U 5f": 73, "Ba 5d": 23, "N 2p": 2, "the rest": 2}, "other_spins_edge_below_the_valence_band_top_eV": 1.54, "other_spins_edge_above_the_conduction_band_bottom_eV": 0.37, "top_and_bottom_have_opposite_spins": false}, "structure": {"origin_choice": 2, "cell": {"a": 10.074}, "sites": [["Ba", "8a", 0.125, 0.125, 0.125], ["U", "16d", 0.5, 0.5, 0.5], ["N", "32e", 0.2768, 0.2768, 0.2768]], "relaxed_in": "r²SCAN", "starting_structure": "a guess, made by putting other elements into another crystal's structure, and relaxing or resizing it with learned potentials"}, "ground_state": {"method": "r²SCAN", "program": "our DFT code", "energy_above_hull_meV_per_atom": 0, "magnetic_order": "ferromagnetic"}, "notes_on_the_results": {"notes": ["The highest energy at which Ba 5p holds most of the states is −12.18 eV, with no empty range between that and the next filled states."]}, "run_times": {"this_property": ["Our DFT code, r²SCAN single point with density of states, 2 runs (14 atoms, 5×5×5 k-mesh, 10×10×10 k-mesh for the density of states, spin-polarised): 21 to 30 s each on 16 vCPUs.", "Of these, the runs added for the analysis of the shells (methods run: r²SCAN) used 8.0 vCPU-minutes.", "Of these, the runs added for the analysis of the band edges (methods run: r²SCAN) used 5.6 vCPU-minutes.", "A calculation may also rest on runs that weren't added for it."]}}